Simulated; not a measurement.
{"formula": "NaPbIF2", "space_group": "Cmcm", "property": "band gap", "method": {"name": "HSE06, without phonons or spin–orbit coupling, but for the values that name the coupling", "program": "dft", "known_error": "In our tests on ten halides of Tl or Pb, HSE06 without spin–orbit coupling missed the measured gap by 0.3 eV on average, either way."}, "notes": ["The change that spin–orbit coupling makes to the gap is from HSE06 made self-consistent with it.", "In our tests on five halides of Tl or Pb, HSE06's gap with the coupling was 0.4 to 1.0 eV narrower than the measured one.", "Coordinates of k are in the reciprocal axes of the conventional cell."], "values": {"band_gap_eV": 3.7, "gap_type": "indirect", "valence_top_at": "zone-boundary point k = (0.5, 0.5, 0.5)", "conduction_bottom_at": "zone-boundary point k = (0, 1, 0)", "least_direct_gap_eV": 4.09, "least_direct_gap_at": "zone-boundary point k = (0, 1, 0)", "band_gap_with_spin_orbit_eV": 3.23, "least_direct_gap_with_spin_orbit_eV": 3.37}, "structure": {"cell": {"a": 5.915, "b": 13.029, "c": 5.814}, "sites": [["Na", "4c", 0, 0.0685, 0.25], ["Pb", "4c", 0, 0.3984, 0.25], ["I", "4c", 0, 0.756, 0.25], ["F", "8e", 0.2604, 0, 0]], "relaxed_in": "r²SCAN", "starting_structure": "a calculated one from the Open Quantum Materials Database"}, "ground_state": {"method": "r²SCAN", "program": "dft", "energy_above_hull_meV_per_atom": 0, "band_gap_eV": 3.23, "band_gap_with_spin_orbit_eV": 2.75, "magnetic_order": "none"}, "run_times": {"this_property": ["HSE06 single point with band energies, 2 runs (10 atoms): 12 s (3×3×3 k-mesh, bands at 3 k-points) and 20 s (36 k-points, bands at 2 k-points) on 16 vCPUs (Intel Xeon).", "HSE06+SOC single point with band energies (10 atoms, 3×3×3 k-mesh, bands at 3 k-points): 85 s on 16 vCPUs (Intel Xeon).", "Together these used 31 vCPU-minutes."]}}